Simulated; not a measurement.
{"formula": "CaZnF4", "space_group": "I4_1/amd", "property": "band gap under pressure", "method": {"name": "r²SCAN, from cells of slightly less and more volume with the shape and atoms relaxed, at 0 K", "program": "dft", "known_error": "In our tests of r²SCAN on nine mostly stiff crystals without moments, the gap's dE/d ln V was on average 1.0 eV from the measured one and its dE/dP 7 meV per GPa, though a soft crystal's error per GPa can be many times that."}, "notes": ["The remaining notes are on the crystal's structure and ground state.", "The gap of a halide in r²SCAN is typically 25 to 35% too narrow, by our tests."], "caution": "Some of these results are doubtful; see the notes after them.", "structure": {"origin_choice": 2, "cell": {"a": 7.161, "c": 6.854}, "sites": [["Ca", "4a", 0, 0.75, 0.125], ["Zn", "4b", 0, 0.25, 0.375], ["F", "16h", 0, 0.0639, 0.1788]], "relaxed_in": "r²SCAN", "starting_structure": "a calculated one from the Alexandria database"}, "values": {"gap_slope_with_pressure_meV_per_GPa": 12.5, "gap_slope_with_log_volume_eV": -0.9, "least_direct_gap_slope_with_log_volume_eV": -0.94, "hydrostatic_bulk_modulus_GPa": 72.4}, "ground_state": {"method": "r²SCAN", "program": "dft", "energy_above_hull_meV_per_atom": 79, "band_gap_eV": 5.6, "magnetic_order": "none"}, "notes_on_the_results": {"notes": ["With 2% less and more volume (steps of 0.02 in ln V), and the shape and atoms relaxed, the pressure changes by +1.52 and −1.38 GPa, which is a bulk modulus of 72.4 GPa. Each 1% of volume changes a by 0.41% and c by 0.19%.", "The r²SCAN gap changes by +18 meV when squeezed and by −18 meV when stretched, so dE/d ln V is −0.90 eV and dE/dP is 12.5 meV per GPa.", "The least direct gap changes by +19 meV when squeezed and by −19 meV when stretched, so its dE/d ln V is −0.94 eV and its dE/dP is 13.0 meV per GPa.", "A slope of under 1 eV in the volume is within the method's error, so even its sign is unsure.", "The remaining notes are on the crystal's structure and ground state.", "Another structure of this formula, a measured one (COD 1529060) in space group I4_1/a, lies 66 meV per atom below the crystal."]}, "run_times": {"this_property": ["r²SCAN relaxation in a fixed cell, 5 runs (12 atoms, 6×6×6 k-mesh): from 6 s (1 step) to 8 s (3 steps) on 16 vCPUs (AMD EPYC), summing to 37 s.", "r²SCAN single point with band energies, 3 runs (12 atoms, 4×4×4 k-mesh, bands at 40 k-points): 9 to 10 s each on 4 vCPUs (AMD EPYC), summing to 28 s.", "Together these used 12 vCPU-minutes."]}}